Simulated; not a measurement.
{"formula": "CdGeP2", "space_group": "I-42d", "property": "relaxed structure and ground state", "method": {"name": "revPBE", "program": "dft", "in_general": "The crystal is relaxed with density functional theory in a plane-wave PAW code, using revPBE, a GGA functional, with spin. DFT starts from a learned potential's guess (PET-MAD or PET-OMat) where that lies near the starting structure, and from the starting structure too where the guess goes far. A few collinear magnetic orders are tried wherever a moment survives, and the relaxation keeps the starting symmetry unless such an order lowers it. All this is at 0 K, for perfectly ordered crystals, without zero-point energy, spin–orbit coupling, a Hubbard U or long-range dispersion forces."}, "structure": {"cell": {"a": 5.849, "c": 11.039}, "sites": [["Cd", "4a", 0, 0, 0], ["Ge", "4b", 0, 0, 0.5], ["P", "8d", 0.2826, 0.25, 0.125]], "relaxed_in": "revPBE", "starting_structure": "a measured one from the Crystallography Open Database", "before_relaxation": {"space_group": "I-42d", "cell": {"a": 5.738, "c": 10.765}, "sites": [["Cd", "4a", 0, 0, 0], ["Ge", "4b", 0, 0, 0.5], ["P", "8d", 0.2839, 0.25, 0.125]]}}, "values": {"volume_Å3_per_atom": 23.6, "density_g_per_cm3": 4.34, "formation_energy_eV_per_atom": -0.119, "band_gap_eV": 0.58, "least_direct_gap_eV": 0.58, "magnetic_order": "none"}, "measured": ["Measured at an unlisted temperature: a = 5.738 Å and c = 10.765 Å (Zeitschrift für Kristallographie 155, 319, 1981; COD 8103559). The relaxed volume is 6.5% larger. In the measured cell, the relaxed fractional coordinates put every atom within 0.01 Å of its measured place."], "notes_on_the_results": {"notes": ["Relaxed CdGeP₂: space group I-42d, 8 atoms in the primitive cell, 23.60 Å³ per atom, 4.34 g/cm³", "Neighbours: Cd has 4 P at 2.60 Å [CdP₄ tetrahedron, angles 106 to 116°]. Ge has 4 P at 2.38 Å [GeP₄ tetrahedron]. P has 2 Ge at 2.38 Å and 2 Cd at 2.60 Å.", "Formation energy: −0.119 eV per atom, from hcp Cd (space group P6_3/mmc), Ge (space group Fd-3m) and black P (space group Cmce; measured enthalpies start from red P or else from white P, which lies higher).", "Magnetism: no moments survive from a start with parallel spins.", "Band gap (revPBE): 0.58 eV, direct, at Γ."]}, "run_times": {"this_calculation": ["revPBE single point, 3 runs (8 atoms): from 4 s (200 k-points) to 8 s (75 k-points, spin-polarised) on 4 vCPUs (AMD EPYC), summing to 18 s.", "revPBE relaxation (8 atoms, 5×5×5 k-mesh, 5 steps): 13 s on 4 vCPUs (AMD EPYC).", "revPBE single point with band energies, 2 runs (8 atoms, 147 k-points): 4 s (bands at 3 k-points) and 13 s (bands at 70 k-points) on 4 vCPUs (AMD EPYC).", "Together these used 3.2 vCPU-minutes."]}}